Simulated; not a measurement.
{"formula": "LuFe2O4", "space_group": "R-3m", "property": "relaxed structure and ground state", "method": {"name": "PBEsol", "program": "dft", "in_general": "The crystal is relaxed with density functional theory in a plane-wave PAW code, using PBEsol, a GGA functional, with spin. DFT starts from a learned potential's guess (PET-MAD or PET-OMat) where that lies near the starting structure, and from the starting structure too where the guess goes far. A few collinear magnetic orders are tried wherever a moment survives, and the relaxation keeps the starting symmetry unless such an order lowers it. All this is at 0 K, for perfectly ordered crystals, without zero-point energy, spin–orbit coupling, a Hubbard U or long-range dispersion forces.", "caveats": ["The ground state's runs didn't search the filling of the open d or f shell, so a state of lower energy, perhaps with a gap, may have been missed."]}, "caution": "Some of these results are doubtful; see the notes after them.", "values": {"volume_Å3_per_atom": 11.76, "density_g_per_cm3": 7.07, "formation_energy_eV_per_atom": -2.011, "band_gap_eV": 0.0, "magnetic_order": "antiferromagnetic", "net_spin_moment_μB_per_formula_unit": 0.0, "largest_atomic_spin_moment_μB": 3.29}, "structure": {"cell": {"a": 3.386, "c": 24.87}, "sites": [["Lu", "3a", 0, 0, 0], ["Fe", "6c", 0, 0, 0.2126], ["O", "6c", 0, 0, 0.1268], ["O", "6c", 0, 0, 0.2913]], "relaxed_in": "PBEsol", "starting_structure": "a calculated one from the Materials Project", "before_relaxation": {"space_group": "R-3m", "cell": {"a": 3.471, "c": 25.368}, "sites": [["Lu", "3a", 0, 0, 0], ["Fe", "6c", 0, 0, 0.2143], ["O", "6c", 0, 0, 0.1284], ["O", "6c", 0, 0, 0.293]]}}, "notes_on_the_results": {"notes": ["Relaxed LuFe₂O₄: space group R-3m, 7 atoms in the primitive cell, 11.76 Å³ per atom, 7.07 g/cm³", "Neighbours: Lu has 6 O at 2.22 Å [LuO₆ octahedron, angles 80 to 100°]. Fe has 5 O (4 at 1.96 and 1 at 2.13 Å) [FeO₅ trigonal bipyramid]. O1 has 4 Fe (3 at 1.96 and 1 at 2.13 Å). O2 has 1 Fe at 1.96 Å and 3 Lu at 2.22 Å. The shortest Fe–Fe distance is 3.01 Å, Lu–Lu 3.39 Å and Lu–Fe 3.58 Å.", "Formation energy: −2.011 eV per atom, from hcp Lu (space group P6_3/mmc), hcp Fe (space group P6_3/mmc, antiferromagnetic in PBEsol, unlike the real metal; PBEsol puts this form 37 meV per atom lower than bcc Fe) and O₂ molecules.", "Magnetism: undecided, since the states that were compared may fill their orbitals differently. The results here are for the one that ends lowest, which is antiferromagnetic, with no net moment. Spins are opposed in 1/3 of the Fe–Fe pairs at 3.01 Å and in 2/3 at 3.39 Å. The spins form alternating (012) layers, 2.9 Å apart. The moments within atomic spheres, whose radii are about 0.4 of each atom's shortest bond and so grow with it, are Fe ±3.29, O1 ±0.13, O2 ±0.09 μB.", "This is the lowest state found from 16 collinear starts. On the structure relaxed from parallel spins, rougher runs with fewer k-points give the states these energies in meV per Fe, by the share of Fe–Fe pairs that are opposed: 1/3 at 3.02 Å, 2/3 at 4.57 Å and 2/3 at 6.27 Å, −146; 1/3 at 3.02 Å, 2/3 at 4.57 Å and 1/3 at 6.27 Å, −145; this order (1/3 at 3.02 Å, all at 4.57 Å and 1/3 at 6.27 Å), −144; 1/3 at 3.02 Å, all at 4.57 Å and 2/3 at 6.27 Å, −143; parallel, 0; all at 3.02 Å, all at 4.57 Å and all at 6.27 Å, +23. With each relaxed and with the full k-points, this state lies 179 meV per Fe below parallel spins. The order that is lowest in the list ends 7.5 meV per Fe above this one. The list leaves out further states, from −98 up.", "This order drops a symmetry axis through the Fe ions, whose partly filled d level can then take a filling of its orbitals that parallel spins may have missed. So its difference from parallel spins may not be a coupling of the spins and isn't counted as one, and the order is in doubt.", "This order strains the crystal by up to 1.0% and shifts atoms by up to 0.10 Å, which is averaged out in the structure above. Before that averaging, Fe has 5 O at 1.94 to 2.14 Å.", "Band gap (PBEsol): none, as the valence and conduction bands overlap, by at least 0.16 eV. The density of states at the Fermi level, averaged over about 0.1 eV, is 0.21 per eV per atom."], "on_the_method": {"caveats": ["This order drops a symmetry axis through the Fe ions, whose partly filled d level can then take a filling of its orbitals that parallel spins may have missed. So its difference from parallel spins may not be a coupling of the spins and isn't counted as one, and the order is in doubt."]}}, "run_times": {"this_calculation": ["PBEsol single point, 20 runs: from 4 s (7 atoms, 121 k-points, spin-polarised) to 18 s (14 atoms, 196 k-points, spin-polarised, light settings) on 4 vCPUs, summing to 3.3 min.", "PBEsol single point, 5 runs (spin-polarised): from 8 s (28 atoms, 128 k-points, light settings) to 24 s (28 atoms, 392 k-points) on 16 vCPUs, summing to 73 s.", "PBEsol relaxation, 3 runs (spin-polarised): from 6 s (7 atoms, 578 k-points, 6 steps) to 19 s (14 atoms, 240 k-points, 7 steps) on 16 vCPUs, summing to 40 s.", "PBEsol single point with band energies, 2 runs (14 atoms, 784 k-points, spin-polarised): 24 s (bands at 35 k-points) and 36 s (bands at 362 k-points) on 16 vCPUs.", "Together these used 59 vCPU-minutes."]}}